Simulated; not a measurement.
{"formula": "HfCu8Au3", "space_group": "R3m", "property": "plasma frequency and Fermi velocity", "method": {"name": "r²SCAN", "program": "The DFT code and BoltzTraP2 26.3.1", "known_error": "In our tests on 28 metals, its plasma frequencies missed the measured ones by 13% in the median and were mostly too high, most of all in the magnets Fe and FeSn, at 1.7 and 2.6 times the measured."}, "notes": ["BoltzTraP2 interpolated the bands from 1030 irreducible k-points. The sums over the Fermi surface are at 300 K, without spin–orbit coupling. The plasma frequency is Drude's, unscreened. All electrons are taken to have one mean free path λ, which isn't calculated. Correlations that make electrons heavier are left out."], "structure": {"cell": {"a": 4.852, "c": 24.042}, "sites": [["Hf", "3a", 0, 0, 0], ["Cu", "3a", 0, 0, 0.1857], ["Cu", "3a", 0, 0, 0.6861], ["Cu", "9b", 0.1673, 0.8327, 0.2687], ["Cu", "9b", 0.1665, 0.8335, 0.7697], ["Au", "3a", 0, 0, 0.3724], ["Au", "3a", 0, 0, 0.4969], ["Au", "3a", 0, 0, 0.8774]], "relaxed_in": "r²SCAN", "starting_structure": "a calculated one from the Alexandria database"}, "values": {"plasma_frequency_eV": 2.93, "rms_fermi_velocity_1e5_m_per_s": 3.73, "resistivity_times_mean_free_path_1e-16_ohm_m2": 23.8, "lowest_plasma_frequency_eV": 2.8, "highest_plasma_frequency_eV": 3.18, "resistivity_times_mean_free_path_along_best_axis_1e-16_ohm_m2": 20.9, "resistivity_times_mean_free_path_along_worst_axis_1e-16_ohm_m2": 25.5}, "ground_state": {"method": "r²SCAN", "program": "dft", "energy_above_hull_meV_per_atom": 57, "magnetic_order": "none"}, "notes_on_the_results": {"notes": ["The plasma frequency is 2.80 eV in the ab plane and 3.18 along c, with a root mean square of 2.93. On their own k-mesh, these sums have 0.32 states per eV and atom at the Fermi level.", "The resistivity times λ is 25.5 × 10⁻¹⁶ Ω m² in the ab plane and 20.9 along c, with a harmonic mean of 23.8."]}, "run_times": {"this_property": ["r²SCAN single point with band energies (12 atoms, 256 k-points, bands at 58 k-points): 65 s on 4 vCPUs (Intel Xeon).", "r²SCAN single point with band energies, 7 runs (12 atoms, 256 k-points): from 20 s (bands at 320 k-points) to 72 s (bands at 515 k-points) on 16 vCPUs, summing to 4.8 min.", "BoltzTraP2, band interpolation and Boltzmann transport, 4 runs (12 atoms, 6 bands): from 3 s (58 irreducible k-points) to 7 s (1,030 irreducible k-points) on 4 vCPUs (AMD EPYC), summing to 17 s.", "Together these used 82 vCPU-minutes."]}}